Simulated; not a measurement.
{"formula": "Ba2InV3O11", "space_group": "P2_1/c", "property": "band gap", "method": {"name": "HSE06, without phonons or spin–orbit coupling, but for the values that name the coupling", "program": "dft"}, "notes": ["Coordinates of k are in the reciprocal axes of the conventional cell."], "caution": "The crystal's structure or ground state is in some doubt; see the notes after the results.", "values": {"band_gap_eV": 4.64, "gap_type": "direct", "valence_top_at": "zone-boundary point k = (0.5, 0, 0)", "conduction_bottom_at": "zone-boundary point k = (0.5, 0, 0)", "least_direct_gap_eV": 4.64, "band_gap_with_spin_orbit_eV": 4.64}, "structure": {"cell": {"a": 12.111, "b": 7.576, "c": 11.341, "beta": 103.51}, "sites": [["Ba", "4e", 0.0572, 0.2476, 0.3897], ["Ba", "4e", 0.2771, 0.7186, 0.9438], ["In", "4e", 0.4986, 0.5004, 0.7432], ["V", "4e", 0.1869, 0.0192, 0.1713], ["V", "4e", 0.1894, 0.0181, 0.6736], ["V", "4e", 0.4081, 0.2306, 0.9772], ["O", "4e", 0.1132, 0.561, 0.7667], ["O", "4e", 0.1164, 0.5639, 0.0419], ["O", "4e", 0.1263, 0.5571, 0.5344], ["O", "4e", 0.1296, 0.5595, 0.2803], ["O", "4e", 0.1625, 0.2493, 0.666], ["O", "4e", 0.2914, 0.1444, 0.448], ["O", "4e", 0.3257, 0.5462, 0.7168], ["O", "4e", 0.3285, 0.5452, 0.1981], ["O", "4e", 0.3714, 0.0216, 0.9705], ["O", "4e", 0.4889, 0.236, 0.366], ["O", "4e", 0.4907, 0.2326, 0.6271]], "relaxed_in": "r²SCAN", "starting_structure": "a calculated one from the Materials Project"}, "ground_state": {"method": "r²SCAN", "program": "dft", "energy_above_hull_meV_per_atom": 16, "band_gap_eV": 3.55, "magnetic_order": "none"}, "notes_on_the_results": {"notes": ["Spin–orbit coupling doesn't change the gap in r²SCAN on this structure, and so is taken not to change HSE06's.", "The remaining notes are on the crystal's structure and ground state.", "Started from a learned potential's guess instead, DFT relaxes the crystal into another form, with space group P2_1/c and 14.76 Å³ per atom, which is 17 meV per atom lower, and which the energy above the hull doesn't count."], "on_the_method": {"known_error": "In our tests on 35 oxides of early transition metals to which it gave over 4 eV, HSE06's gap was always wider than the measured one, mostly an edge of absorption, by 1.0 eV on average."}}, "run_times": {"this_property": ["HSE06 single point with band energies (68 atoms, 9 k-points, bands at 10 k-points): 2.6 min on 32 vCPUs (Intel Xeon).", "r²SCAN+SOC single point with band energies (68 atoms, 12 k-points, with a search for the band edges over many further k-points): 2.5 min on 16 vCPUs (Intel Xeon).", "Together these used 2.0 vCPU-hours.", "Of these, the runs added for a study of the band edges with spin–orbit coupling (methods run: r²SCAN+SOC) used 40 vCPU-minutes.", "A calculation may also rest on runs that weren't added for it."]}}